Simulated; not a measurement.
{"formula": "Nb4MoRh5", "space_group": "Pmmm", "property": "Bader charges", "method": {"name": "r²SCAN, with Bader's analysis of the density", "program": "our DFT code", "known_error": "In our tests on over 100 crystals, our DFT code's and VASP's mean charges of an element differed by 0.01 e in the median, and by about 0.3 e at most, in perchlorates, where our DFT code's match a calculation with all the electrons."}, "notes": ["Sites are numbered by element in the order of the structure's list, and are given only where an element's atoms differ by 0.05 e or more.", "A Bader charge is not an oxidation state: in a salt it's usually smaller, and in an alloy it also counts how the atoms share the space.", "Our own script averages the atoms' charges, and gives any maximum of the density on a bond between two like atoms of a non-metal or metalloid to those atoms.", "Electrons between the atoms, as in an electride, count as an atom's unless the density has a maximum there."], "structure": {"cell": {"a": 2.817, "b": 3.861, "c": 14.16}, "sites": [["Nb", "2q", 0, 0, 0.1937], ["Nb", "2q", 0, 0, 0.3983], ["Mo", "1a", 0, 0, 0], ["Rh", "1h", 0.5, 0.5, 0.5], ["Rh", "2t", 0.5, 0.5, 0.0961], ["Rh", "2t", 0.5, 0.5, 0.2979]], "relaxed_in": "r²SCAN", "starting_structure": "a calculated one from the Alexandria database"}, "values": {"mean_charges_e": {"Nb": 1.06, "Mo": 0.58, "Rh": -0.96}, "charges_of_unlike_sites_e": {"Rh1": -1.03, "Rh2": -0.86, "Rh3": -1.03}, "mean_basin_volumes_Å3": {"Nb": 13.4, "Mo": 14.0, "Rh": 17.2}}, "ground_state": {"method": "r²SCAN", "program": "our DFT code", "energy_above_hull_meV_per_atom": 44, "magnetic_order": "none"}, "run_times": {"this_property": ["Our DFT code, r²SCAN single point with Bader charges (10 atoms, 594 k-points): 34 s on 4 vCPUs (AMD EPYC)."]}}